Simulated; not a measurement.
{"formula": "Zr3Ru4Sn", "space_group": "R-3m", "property": "electric field gradients and quadrupole couplings", "method": {"name": "r²SCAN", "program": "dft", "known_error": "In our tests on 74 crystals, 83 quadrupole couplings of various elements lay typically 10% from the measured ones, and within 25% four times in five, though small ones can be far off."}, "notes": ["The gradients are for atoms at rest. Vzz is the tensor's principal value of largest size. A coupling is the size of eQVzz/h, for the isotope's tabulated quadrupole moment Q (Stone, IAEA, INDC(NDS)-0833, 2021). A site's number counts its element's sites in the structure's order.", "Spin–orbit coupling is left out, which can move the gradients at and beside Sn. In our tests it moved some heavy elements' by next to nothing, and Bi's in Bi₂Se₃ by over half.", "The remaining notes are on the crystal's structure and ground state.", "In an intermetallic compound, boride, carbide or silicide of a transition metal, the gap in r²SCAN can be too wide as well as too narrow."], "structure": {"cell": {"a": 4.578, "c": 22.55}, "sites": [["Zr", "3a", 0, 0, 0], ["Zr", "6c", 0, 0, 0.247], ["Ru", "6c", 0, 0, 0.1227], ["Ru", "6c", 0, 0, 0.3736], ["Sn", "3b", 0, 0, 0.5]], "relaxed_in": "r²SCAN", "starting_structure": "a calculated one from the Alexandria database"}, "values": {"sites": {"Zr1": {"Vzz_1e21_V_per_m2": -1.02, "asymmetry": 0.0, "isotope": "91Zr", "quadrupole_coupling_size_MHz": 4.35, "highest_NQR_line_MHz": 1.31}, "Zr2": {"Vzz_1e21_V_per_m2": 0.28, "asymmetry": 0.0, "isotope": "91Zr", "quadrupole_coupling_size_MHz": 1.2, "highest_NQR_line_MHz": 0.359}, "Ru1": {"Vzz_1e21_V_per_m2": 1.62, "asymmetry": 0.0, "Vzz_axis": "along c (towards a neighbouring Zr)", "isotope": "101Ru", "quadrupole_coupling_size_MHz": 18.1, "highest_NQR_line_MHz": 5.42}, "Ru2": {"Vzz_1e21_V_per_m2": -1.18, "asymmetry": 0.0, "Vzz_axis": "along c (along its bonds to Sn and Zr)", "isotope": "101Ru", "quadrupole_coupling_size_MHz": 13.2, "highest_NQR_line_MHz": 3.95}, "Sn": {"Vzz_1e21_V_per_m2": 1.72, "asymmetry": 0.0}}}, "ground_state": {"method": "r²SCAN", "program": "dft", "energy_above_hull_meV_per_atom": 1, "magnetic_order": "none"}, "notes_on_the_results": {"notes": ["By Löwdin's projections, Ru1's d orbitals hold 7.52 electrons, and dxy + dx²−y² − (dxz + dyz)/2 − dz² is +0.03, with z along the axis of Vzz; Ru2's d orbitals hold 7.42 electrons, and dxy + dx²−y² − (dxz + dyz)/2 − dz² is −0.01, with z along the axis of Vzz. These counts move charge from anions to cations, so they compare only between sites with like neighbours, and to about 0.03 electron. A positive imbalance makes Vzz more positive, but uneven p orbitals, which aren't counted, often outweigh it."]}, "run_times": {"this_property": ["r²SCAN single point with electric field gradients (8 atoms, 256 k-points): 9 s on 4 vCPUs (AMD EPYC).", "r²SCAN single point (8 atoms, 256 k-points): 11 s on 4 vCPUs (AMD EPYC).", "Together these used 80 vCPU-seconds."]}}